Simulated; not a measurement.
{"step": "SiHCl2* → SiCl2* + H*", "face": "CoSi(100)", "about": "Part of a network of reactions for the thermal atomic layer deposition of CoSi on itself. The slab was cut from the crystal at rev-vdW-DF2's lattice (a = 4.419 Å), and is 7.5 Å thick, with its lowest 50% of atoms held and Co and Si outermost. In rev-vdW-DF2 it had the lowest surface energy, by only 1 to 3%, of 29 endings of 6 low-index faces that aren't polar, each in its smallest cell, at chemical potentials midway between those of the film's equilibria with its two neighbouring solids. In rev-vdW-DF2's tests of this slab with Cl, CO and an adatom, a finer k-mesh than the energies' moved an energy of adsorption by up to 0.008 eV (0.5%), a wider cell (where the site was the same) by 0.005 eV (0.3%), and more held layers by 0.01 eV (0.7%), where the percentages are of those energies' mean size. The clean slab has no moment in rev-vdW-DF2, but r²SCAN+rVV10 has a magnetic state that is 20 meV an atom lower, which isn't used.", "method": "Plane-wave PAW DFT in our DFT code. rev-vdW-DF2 made the structures and vibrations, from starts that learned potentials proposed, and r²SCAN+rVV10, optB88-vdW and RPBE are single points on those structures. optB88-vdW is close kin to rev-vdW-DF2, so their agreement shows little, and RPBE has no dispersion, so it binds large fragments too weakly. A star marks what is adsorbed. Each fragment is alone in its cell on a clean face, where a film that grows is crowded and rough. Energies are electronic, with no zero-point energy unless they say so. The slab is Co48Si48, with its lowest 48 atoms held, in a cell of 1.17 nm² by 25 Å, with a dipole correction. Its k-mesh is 2×2 shifted for structures and 3×3 for energies, which are extrapolated from a Gaussian smearing of 0.2 eV. Each energy had a search for lower electronic states. rev-vdW-DF2's also tested for a magnet, and the other methods have spin only where it found one. Wavenumbers are with the slab held still, so by the reduced mass the stretch of a bond to one of its atoms is too low, by up to about half where that atom is much the lighter. Reactants and products are each at their lowest found, and apart, from runs that aren't among those timed here. Atoms count as bonded within 1.22 times the sum of their covalent radii plus 0.1 Å, and hollows of different stacking aren't told apart.", "search": "The learned potential PET-MAD began 18 scans and 40 guesses with the bonds half made, and refined the lowest, which it also tried at 24 other places. Another learned potential climbed from 32 copies of the lowest tops. DFT tried 2 of the lowest paths, and a lower one may exist. Moves between sites and conformers are taken to be faster than the step. One calculator jumped between all these structures, which is the likely cause of any warning on its trajectory's energy.", "known_errors": ["Against 15 barriers of small molecules on Ru, Rh, Ir and NiAl, derived from measurements (three are those of functionals that match molecular beams, one of them RPBE), the mean absolute error was 0.41 eV (46% of the mean size) in rev-vdW-DF2, 0.50 (55%) in r²SCAN+rVV10, 0.35 (39%) in optB88-vdW and 0.16 (18%) in RPBE. On average rev-vdW-DF2 put the 7 from the gas 0.56 eV (77%) too low, the 5 splittings on the surface 0.29 eV (31%) too low and the 3 recombinations 0.28 eV (22%) too high. In rev-vdW-DF2, 29 differences between them of over 0.2 eV (0.87 on average) were 58% off, and 86% had the right sign. So rev-vdW-DF2 missed our pass mark (0.2 eV and 25%, with differences under 50% off and 85% right in sign). RPBE met it. Trends between faces are barely tested. No measured case had a halogen, a precursor or a large ligand, or was on Mo or a silicide.", "A random 162 steps were searched again on PET-MAD alone, about three times as hard and from another seed. In rev-vdW-DF2 its top was over 0.1 eV lower (about 14% of a typical barrier) in 24, and that much higher in 11. Only 10 of the lower ones were converged saddles that lead to the products, and those were at most 0.5 eV lower.", "As a test of the program alone, VASP made r²SCAN+rVV10 single points on the same structures for 1099 steps of smaller fragments without spin. Its barriers differed from our DFT code's by a mean 0.004 eV (0.6% of their mean size), and by at most 0.03."], "outcome": "The top is a saddle that was converged on DFT's forces, with a negative curvature along its mode. DFT relaxations from its two sides gave the structures before and after it. Those could stop at 0.05 eV/Å, so either may be a shelf and no true minimum.", "top_above_the_reactants_eV": {"rev-vdW-DF2": 0.2, "r²SCAN+rVV10": 0.23, "optB88-vdW": 0.2, "RPBE": 0.19, "range": "0.04 eV, 20% of their mean size (0.03 eV without RPBE)"}, "reaction_energy_eV": {"rev-vdW-DF2": 0.27, "r²SCAN+rVV10": 0.32, "optB88-vdW": 0.25, "RPBE": 0.26, "range": "0.07 eV, 25% of their mean size (0.07 eV without RPBE)", "signs": "agree"}, "rates": {"about": "By transition-state theory, at kT/h over the highest in free energy of the top and the two sides, with no tunnelling, diffusion or count of equivalent paths. Where two fragments meet, a constant is per site, and is to be multiplied by both coverages. The adsorbate's atoms vibrate harmonically on a rigid slab, with imaginary modes and those under 50 cm⁻¹ raised to that, which understates the entropy of what is loosely bound.", "°C": [200, 300, 400], "forward": {"rev-vdW-DF2_zero_point_change_to_the_top_eV": -0.05, "rev-vdW-DF2_prefactor_over_the_top_at_300_°C_per_s": "1.4e+13", "log10_rate_constant_per_s": {"rev-vdW-DF2": [10.7, 11.2, 11.6], "r²SCAN+rVV10": [10.1, 10.7, 11.2], "optB88-vdW": [10.8, 11.3, 11.7], "RPBE": [10.8, 11.3, 11.7], "range": [0.7, 0.6, 0.5], "range_without_RPBE": [0.7, 0.6, 0.5]}}, "backward": "In every method its free energy only falls, so it's at the theory's ceiling of kT/h, about 1e13 per s."}, "in_rev-vdW-DF2": {"apart": {"SiHCl2*": "Si to 2 Co and 3 Si; H to 1 Co; Cl to 1 Co", "SiCl2*": "Cl to 1 Co; Si to 2 Co and 1 Si", "H*": "H to 1 Co and 1 Si"}, "along_the_path": {"before": {"eV_against_the_top_on_the_structures_mesh": -0.04, "parting_Si2–H3_Å": 1.76, "bonded": "Si to 2 Co and 2 Si; H to 1 Co; Cl to 1 Co"}, "top": {"eV_against_the_top_on_the_structures_mesh": 0.0, "parting_Si2–H3_Å": 2.22, "bonded": "Si to 2 Co and 2 Si; H to 1 Co; Cl to 1 Co"}, "after": {"eV_against_the_top_on_the_structures_mesh": -0.09, "parting_Si2–H3_Å": 2.93, "bonded": "Si to 2 Co and 2 Si; H to 1 Co and 1 Si; Cl to 1 Co"}}, "at_the_top": {"bonds_to_the_slab_Å": {"Si2–Co(s)": [2.22, 2.28], "Si2–Si(s)": [2.65, 2.83], "H3–Co(s)": [1.52], "Cl4–Co(s)": [2.49]}, "own_bonds_Å": {"Cl1–Si2": 2.08, "Si2–Cl4": 2.21}, "bader_charge_e": -0.08, "bader_charges_e": {"Cl1": -0.72, "Si2": 1.48, "H3": -0.17, "Cl4": -0.66}, "work_function_eV": {"clean": 4.79, "with_it": 4.93}, "d_band_centre_of_the_bonded_atoms_when_clean_eV": -1.15, "largest_move_of_a_slab_atom_Å": 0.25, "wavenumbers_cm-1": "311i 66 75 79 146 164 230 239 380 408 522 1842", "structure_Å": "Cl1 0.00 0.00 2.94; Si2 -1.30 -0.43 1.37; H3 -0.92 -2.61 1.57; Cl4 -3.18 0.28 2.31; Co(s) -1.54 0.21 -0.80; Si(s) 0.61 -0.74 -0.70; Si(s) -3.21 -1.43 -0.17; Co(s) -1.03 -2.23 0.10; Co(s) -4.06 0.72 0.02"}}, "notes": ["In rev-vdW-DF2, r²SCAN+rVV10, optB88-vdW, RPBE the top lies below the reactants or the products, so the barrier is only the rise to the higher of those."], "run_times": ["a search for a fragment's poses with the learned potential PET-MAD (100 atoms): 663 s on 16 vCPUs (AMD EPYC).", "a search for a step's saddles with the learned potential PET-MAD (100 atoms): 1,332 s on 16 vCPUs (AMD EPYC).", "rev-vdW-DF2 search for a saddle and its ends in our DFT code, with the learned potential PET-MAD choosing the steps (100 atoms): 577 s on 16 vCPUs (AMD EPYC).", "rev-vdW-DF2 relaxation of a slab in our DFT code (96 atoms): 26 s on 16 vCPUs (AMD EPYC).", "rev-vdW-DF2 single point on a slab in our DFT code, with a search for lower electronic states, 3 runs (96 to 100 atoms): 18 to 524 s each on 16 vCPUs (AMD EPYC).", "r²SCAN+rVV10 single point on a slab in our DFT code, with a search for lower electronic states, 2 runs (96 to 100 atoms): 173 to 188 s each on 16 vCPUs (AMD EPYC).", "optB88-vdW single point on a slab in our DFT code, with a search for lower electronic states, 2 runs (96 to 100 atoms): 42 to 56 s each on 16 vCPUs (AMD EPYC).", "RPBE single point on a slab in our DFT code, with a search for lower electronic states, 2 runs (96 to 100 atoms): 36 to 74 s each on 16 vCPUs (AMD EPYC).", "searches for saddles and their ends with a learned potential, and not DFT (100 atoms): 19 s on one shared H100.", "rev-vdW-DF2 force constants of an adsorbate by finite differences in our DFT code (100 atoms): 430 s on 16 vCPUs (AMD EPYC)."]}